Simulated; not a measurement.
{"formula": "Y2Mg3Cu", "space_group": "P6_3/mmc", "property": "electric field gradients and quadrupole couplings", "method": {"name": "r²SCAN", "program": "dft", "known_error": "In our tests on 74 crystals, 83 quadrupole couplings of various elements lay typically 10% from the measured ones, and within 25% four times in five, though small ones can be far off."}, "notes": ["The gradients are for atoms at rest. Vzz is the tensor's principal value of largest size. A coupling is the size of eQVzz/h, for the isotope's tabulated quadrupole moment Q (Stone, IAEA, INDC(NDS)-0833, 2021)."], "caution": "Some of these results are doubtful; see the notes after them.", "structure": {"cell": {"a": 5.893, "c": 9.289}, "sites": [["Y", "4f", "1/3", "2/3", 0.0589], ["Mg", "6h", 0.8365, 0.673, 0.25], ["Cu", "2a", 0, 0, 0]], "relaxed_in": "r²SCAN", "starting_structure": "a calculated one from the Alexandria database"}, "values": {"sites": {"Y": {"Vzz_1e21_V_per_m2": 1.44, "asymmetry": 0.0}, "Mg": {"Vzz_1e21_V_per_m2": 0.45, "asymmetry": 0.23, "isotope": "25Mg", "quadrupole_coupling_size_MHz": 2.16, "highest_NQR_line_MHz": 0.642}, "Cu": {"Vzz_1e21_V_per_m2": 0.75, "asymmetry": 0.0, "Vzz_axis": "along c", "isotope": "63Cu", "quadrupole_coupling_size_MHz": 3.98, "highest_NQR_line_MHz": 1.99}}}, "ground_state": {"method": "r²SCAN", "program": "dft", "energy_above_hull_meV_per_atom": 92, "magnetic_order": "none"}, "notes_on_the_results": {"notes": ["By Löwdin's projections, Cu's d orbitals hold 9.79 electrons, and dxy + dx²−y² − (dxz + dyz)/2 − dz² is −0.02, with z along the axis of Vzz. These counts move charge from anions to cations, so they compare only between sites with like neighbours, and to about 0.03 electron. A positive imbalance makes Vzz more positive, but uneven p orbitals, which aren't counted, often outweigh it.", "At Y and Mg, a coarser mesh of k-points may change the gradient by up to a quarter, or by 0.04 × 10²¹ V/m² where it is small."]}, "run_times": {"this_property": ["r²SCAN single point with electric field gradients (12 atoms, 847 k-points): 16 s on 16 vCPUs (Intel Xeon).", "r²SCAN single point with electric field gradients (12 atoms, 486 k-points): 32 s on 4 vCPUs (Intel Xeon).", "r²SCAN single point (12 atoms, 486 k-points): 48 s on 4 vCPUs (Intel Xeon).", "Together these used 9.6 vCPU-minutes."]}}